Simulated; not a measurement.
{"formula": "Ba3BiN", "space_group": "P6_3/mmc", "property": "dielectric response", "method": {"name": "r²SCAN perturbation theory for the field, and r²SCAN+rVV10 finite displacements for the vibrations, at 0 K", "program": "dft", "known_error": "In our tests against measurements, in r²SCAN, electronic permittivities of main-group and closed-shell compounds were typically 4% too high (65 crystals), and static ones from 20 to 40 were 16% off (20, mostly measured at room temperature)."}, "notes": ["In our tests on crystals that have gaps under 1.5 eV and no Pb or Bi, the electronic permittivity was up to 40% off.", "The indices and the reflectance, at normal incidence, hold well below the gap and above the vibrations, and the polarisability is by Clausius and Mossotti's relation. A single permittivity is a mean over directions, and the single index and the reflectance follow from the mean electronic permittivity. The principal indices are listed lowest first, and the birefringence is their spread.", "Tensors have x along a and y in the plane of a and b, and a Born tensor is that of the atom at its site's listed position, with a row for each direction of the field.", "The listed frequencies are harmonic, at Γ and transverse, with each degenerate set given once. Stability away from Γ wasn't calculated.", "The remaining notes are on the crystal's structure and ground state.", "Without spin–orbit coupling, the gap in r²SCAN+rVV10 of a compound of Pb, Bi or Po can be far wider than the real one, as it is in PbTe and Bi₂Te₃.", "With spin–orbit coupling a gap in r²SCAN+rVV10 is usually too narrow, so it needn't be nearer the real one than the gap without."], "caution": "Some of these results are doubtful; see the notes after them.", "values": {"static_permittivity": 32.0, "electronic_permittivity": 9.73, "ionic_permittivity": 22.2, "refractive_index": 3.12, "principal_refractive_indices": [3.048, 3.155, 3.155], "birefringence": 0.107, "reflectance_below_the_gap": 0.265, "electronic_polarisability_Å3_per_formula_unit": 29.8, "static_permittivity_tensor": [[24.7, 0, 0], [0, 24.7, 0], [0, 0, 46.4]], "electronic_permittivity_tensor": [[9.95, 0, 0], [0, 9.95, 0], [0, 0, 9.29]], "born_charges_e": [{"site": "Ba", "mean": 2.69, "tensor": [[2.37, 0, 0], [0, 2.89, 0], [0, 0, 2.82]]}, {"site": "Bi", "mean": -3.5, "tensor": [[-3.68, 0, 0], [0, -3.68, 0], [0, 0, -3.12]]}, {"site": "N", "mean": -4.58, "tensor": [[-4.21, 0, 0], [0, -4.21, 0], [0, 0, -5.32]]}], "infrared_active_frequencies_cm-1": [47, 60, 97, 195, 329], "permittivity_that_each_adds": [7.04, 7.2, 0.23, 5.34, 2.42], "other_optical_frequencies_cm-1": [35, 49, 50, 50, 53, 73, 84, 103, 125, 127, 153, 216, 447], "highest_polar_longitudinal_frequency_cm-1": 386}, "structure": {"cell": {"a": 7.616, "c": 6.668}, "sites": [["Ba", "6h", 0.8413, 0.6826, 0.25], ["Bi", "2c", "1/3", "2/3", 0.25], ["N", "2a", 0, 0, 0]], "relaxed_in": "r²SCAN+rVV10", "starting_structure": "a calculated one from the Materials Project"}, "ground_state": {"method": "r²SCAN+rVV10", "program": "dft", "energy_above_hull_meV_per_atom": 0, "magnetic_order": "none"}, "notes_on_the_results": {"notes": ["The least direct gap is only 1.06 eV in r²SCAN, whose gaps are usually too narrow, and spin–orbit coupling is left out, so the electronic permittivity and the figures that follow from it may be far off.", "Of the 22.2 that the ions add to the mean permittivity, 7.20 comes from the vibration at 60 cm⁻¹ (kinetic energy 64% Bi and 36% Ba), 7.04 from that at 47 cm⁻¹ (67% Bi and 33% Ba) and 5.34 from that at 195 cm⁻¹ (98% N). The polar vibrations' mean frequency, weighted by what each adds and taken over inverse squares, is 64 cm⁻¹.", "The lowest optical vibration's kinetic energy is 100% Ba, and the highest one's 100% N.", "The structure's symmetry forbids piezoelectricity.", "The remaining notes are on the crystal's structure and ground state.", "Learned potentials relaxed some other structures of this formula and put them higher, and DFT didn't calculate them, so one may still be lower."]}, "run_times": {"this_property": ["r²SCAN+rVV10 finite-difference Γ-point phonons with their ground state (10 atoms, 80 k-points): 38 s on 16 vCPUs (AMD EPYC).", "r²SCAN DFPT permittivity and Born charges with their ground state (10 atoms, 80 k-points, 252-point k-mesh for the density and further k-points of its own for the field's response): 51 s on 16 vCPUs (AMD EPYC).", "Together these used 24 vCPU-minutes."]}}